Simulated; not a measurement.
{"formula": "SrNiIO6", "space_group": "C2", "property": "Bader charges", "method": {"name": "r²SCAN, with Bader's analysis of the density", "program": "our DFT code", "known_error": "In our tests on over 100 crystals, our DFT code's and VASP's mean charges of an element differed by 0.01 e in the median, and by about 0.3 e at most, in perchlorates, where our DFT code's match a calculation with all the electrons."}, "notes": ["Sites are numbered by element in the order of the structure's list, and are given only where an element's atoms differ by 0.05 e or more.", "A Bader charge is not an oxidation state: in a salt it's usually smaller, and in an alloy it also counts how the atoms share the space.", "Our own script averages the atoms' charges, and gives any maximum of the density on a bond between two like atoms of a non-metal or metalloid to those atoms.", "The values leave out spin–orbit coupling.", "The remaining notes are on the crystal's structure and ground state.", "r²SCAN can choose the wrong magnetic order, or give one to a crystal that really has none."], "caution": "The crystal's structure or ground state is in some doubt; see the notes after the results.", "values": {"mean_charges_e": {"Sr": 1.72, "Ni": 1.47, "I": 3.61, "O": -1.13}, "charges_of_unlike_sites_e": {"O1": -1.1, "O2": -1.17, "O3": -1.13}, "mean_basin_volumes_Å3": {"Sr": 17.6, "Ni": 7.6, "I": 8.6, "O": 14.5}}, "structure": {"cell": {"a": 5.161, "b": 8.637, "c": 5.422, "beta": 91.46}, "sites": [["Sr", "2a", 0, 0, 0], ["Ni", "2b", 0, 0.6724, 0.5], ["I", "2b", 0, 0.3371, 0.5], ["O", "4c", 0.1216, 0.5077, 0.6946], ["O", "4c", 0.1726, 0.2009, 0.7109], ["O", "4c", 0.1935, 0.8225, 0.6864]], "relaxed_in": "r²SCAN", "starting_structure": "a calculated one from the Alexandria database"}, "ground_state": {"method": "r²SCAN", "program": "our DFT code", "energy_above_hull_meV_per_atom": 0, "magnetic_order": "ferromagnetic", "kind_of_order_is_decided_in_this_method": false}, "notes_on_the_results": {"notes": ["The remaining notes are on the crystal's structure and ground state.", "The magnetic order is undecided, since the lowest states are too close to rank with confidence.", "The gap depends on the order: in r²SCAN and on the same k-points, another state, with opposed spins and no net moment, has a gap that is 0.06 eV wider.", "Without a U, the gap in r²SCAN of a compound with moments on an open d shell can be several times too narrow."]}, "run_times": {"this_property": ["Our DFT code, r²SCAN single point with Bader charges (9 atoms, 360 k-points, spin-polarised): 37 s on 16 vCPUs (AMD EPYC)."]}}